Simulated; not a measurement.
{"series": "HCl* → Cl* + H* on Ir(111)", "what_changes": "the layer that covers the face", "about": "These values are gathered from the members' own records, and the series may have further members that aren't given here. A pair of members is compared in the methods that have both. The methods disagree on it if two put it in opposite orders, each by more than any stated margin, and it's otherwise too close to tell if one is within that margin. Signs are counted likewise. A percentage is null where the mean size is within the margin. Agreement between methods doesn't show that they're right.", "quantities": [{"quantity": "the top above the free molecule, in eV", "methods_and_checks": ["Plane-wave PAW DFT. rev-vdW-DF2 made the structures and vibrations, from starts that learned potentials proposed, and r²SCAN+rVV10, optB88-vdW and RPBE are single points on those structures. optB88-vdW is close kin to rev-vdW-DF2, so their agreement shows little. RPBE has no dispersion, so it binds large fragments too weakly, to the slab and to each other. A star marks what is adsorbed. Energies are electronic, with no zero-point energy unless they say so. PET-MAD ran with D3 dispersion. A covered cell keeps its whole layer, and no barrier to getting through that is counted. Against 15 barriers of small molecules on Ru, Rh, Ir and NiAl, derived from measurements (three are those of functionals that match molecular beams, one of them RPBE), the mean absolute error was 0.41 eV (46% of the mean size) in rev-vdW-DF2, 0.50 (55%) in r²SCAN+rVV10, 0.35 (39%) in optB88-vdW and 0.16 (18%) in RPBE. On average rev-vdW-DF2 put the 7 from the gas 0.56 eV (77%) too low, the 5 splittings on the surface 0.29 eV (31%) too low and the 3 recombinations 0.28 eV (22%) too high. In rev-vdW-DF2, 29 differences between them of over 0.2 eV (0.87 on average) were 58% off, and 86% had the right sign. So rev-vdW-DF2 missed our pass mark (0.2 eV and 25%, with differences under 50% off and 85% right in sign). RPBE met it. Trends between faces are barely tested. No measured case had a halogen, a precursor or a large ligand, or was on Mo or a silicide. That check is of clean faces. Among spectators only two values were checked, water's binding among O on Ru and CO's barrier to burning among O on Rh (with 0.44 of a layer, against the measured 0.5), and the mean absolute error was 0.18 eV (20% of the mean size) in rev-vdW-DF2, 0.33 (37%) in r²SCAN+rVV10, 0.18 (21%) in optB88-vdW and 0.27 (30%) in RPBE. These are too few for a pass."], "members": [{"member": "none", "rev-vdW-DF2": -0.26, "r²SCAN+rVV10": -0.37, "optB88-vdW": -0.24, "RPBE": 0.27}, {"member": "CO*, 6 in the cell, or 5.8 a nm²", "note": "Its own record lists doubts.", "rev-vdW-DF2": -0.21, "r²SCAN+rVV10": -0.32, "optB88-vdW": -0.23, "RPBE": 0.44}, {"member": "O*, 6 in the cell, or 5.8 a nm²", "note": "Its own record lists doubts.", "rev-vdW-DF2": -0.31, "r²SCAN+rVV10": -0.44, "optB88-vdW": -0.29, "RPBE": 0.29}, {"member": "Cl*, 7 in the cell, or 6.8 a nm²", "note": "Its own record lists doubts.", "rev-vdW-DF2": -0.24, "r²SCAN+rVV10": -0.33, "optB88-vdW": -0.25, "RPBE": 0.45}, {"member": "Cl*, 8 in the cell, or 7.8 a nm²", "note": "Its own record lists doubts.", "rev-vdW-DF2": 0.42, "r²SCAN+rVV10": 0.35, "optB88-vdW": 0.42, "RPBE": 1.26}], "agreement": {"margin": 0.05, "all methods but RPBE": {"on_each_member's_sign": {"agree": 5, "disagree": 0}, "on_each_pair's_order": {"agree": 5, "disagree": 0, "too_close_to_tell": 5}}, "all methods": {"on_each_member's_sign": {"agree": 1, "disagree": 4}, "on_each_pair's_order": {"agree": 5, "disagree": 0, "too_close_to_tell": 5}}, "r²SCAN+rVV10 against rev-vdW-DF2": {"on_each_member's_sign": {"agree": 5, "disagree": 0}, "on_each_pair's_order": {"agree": 6, "disagree": 0, "too_close_to_tell": 4}, "mean_difference": -0.102, "mean_absolute_difference_as_percent_of_the_mean_size": 35.4, "mean_absolute_difference_in_changes_between_members_as_percent_of_their_mean_size": 9.3}, "optB88-vdW against rev-vdW-DF2": {"on_each_member's_sign": {"agree": 5, "disagree": 0}, "on_each_pair's_order": {"agree": 5, "disagree": 0, "too_close_to_tell": 5}, "mean_difference": 0.002, "mean_absolute_difference_as_percent_of_the_mean_size": 4.9, "mean_absolute_difference_in_changes_between_members_as_percent_of_their_mean_size": 7.3}, "RPBE against rev-vdW-DF2": {"on_each_member's_sign": {"agree": 1, "disagree": 4}, "on_each_pair's_order": {"agree": 6, "disagree": 0, "too_close_to_tell": 4}, "mean_difference": 0.662, "mean_absolute_difference_as_percent_of_the_mean_size": 229.9, "mean_absolute_difference_in_changes_between_members_as_percent_of_their_mean_size": 47.0}}}]}